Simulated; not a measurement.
{"formula": "CaHfS3", "space_group": "Pnma", "property": "Seebeck coefficient against doping and temperature", "of": {"carriers": "electrons"}, "method": {"name": "Boltzmann equation at a constant relaxation time, on HSE06's bands with spin–orbit coupling, as our own script fitted them to its levels and r²SCAN's", "program": "The DFT code and BoltzTraP2 26.3.1", "known_error": "In our only tests with gaps over 1 eV in r²SCAN, on three oxides and TiCoSb, whose gaps reach 2.2 eV, it fell short of all 14 measured coefficients, typically by a third. Our checks add no k-points between the lines that a note describes, so a value can occasionally be off by several times what they show, above all where many bands cross near an edge, as in a supercell."}, "notes": ["Each mass is that of one parabolic band with as many electrons and the same conductivity or Seebeck coefficient.", "The values without an axis are for grains of all orientations side by side.", "While one sign of carrier conducts, the coefficient depends on how the relaxation time changes with energy, and not on its length. The second set of values has scattering in proportion to the density of states, which in doped crystals missed measurements by more, nearly always falling short, and sometimes had the wrong sign.", "The highest power factor is sought among the dopings of 10¹⁷ to 10²¹ per cm³ that give the coefficient the carriers' own sign, and leave the Fermi level within 0.5 eV of the gap.", "Doping only moves the Fermi level in the static crystal's bands, which is crude at 10²¹ per cm³. Phonon drag and polarons are left out, and whether the crystal can be so doped or so heated isn't calculated.", "The remaining notes are on the crystal's structure and ground state.", "The gap in r²SCAN is typically 20 to 30% too narrow, by our tests."], "structure": {"cell": {"a": 6.999, "b": 9.562, "c": 6.533}, "sites": [["Ca", "4c", 0.0908, 0.25, 0.4681], ["Hf", "4a", 0, 0, 0], ["S", "4c", 0.4672, 0.25, 0.622], ["S", "8d", 0.1911, 0.5616, 0.6841]], "relaxed_in": "r²SCAN", "starting_structure": "a calculated one from the Materials Project"}, "values": {"net_doping_per_cm3": [1e+18, 1e+19, 1e+20, 1e+21], "seebeck_coefficient_microvolt_per_K": {"300 K": [-460, -280, -176, -59], "600 K": [-645, -449, -268, -102], "900 K": [-708, -511, -316, -132]}, "seebeck_coefficient_with_scattering_by_density_of_states_microvolt_per_K": {"300 K": [-347, -159, -32, -47], "600 K": [-490, -296, -135, -76], "900 K": [-588, -392, -212, -97]}, "seebeck_coefficient_by_axis_microvolt_per_K": {"a": {"300 K": [-452, -272, -173, -64], "600 K": [-646, -450, -271, -107], "900 K": [-713, -515, -322, -137]}, "b": {"300 K": [-472, -293, -184, -51], "600 K": [-646, -450, -265, -93], "900 K": [-702, -504, -309, -123]}, "c": {"300 K": [-460, -279, -172, -60], "600 K": [-643, -447, -266, -103], "900 K": [-708, -510, -316, -134]}}, "conductivity_over_relaxation_time_1e18_per_ohm_m_s": {"300 K": [0.053, 0.51, 4.7, 43], "600 K": [0.046, 0.46, 4.5, 42], "900 K": [0.043, 0.43, 4.2, 40]}, "conductivity_over_relaxation_time_by_axis_1e18_per_ohm_m_s": {"a": {"300 K": [0.066, 0.63, 5.5, 53], "600 K": [0.055, 0.55, 5.4, 52], "900 K": [0.052, 0.52, 5.2, 50]}, "b": {"300 K": [0.046, 0.45, 4.4, 39], "600 K": [0.043, 0.43, 4.2, 37], "900 K": [0.039, 0.39, 3.9, 35]}, "c": {"300 K": [0.047, 0.46, 4.1, 37], "600 K": [0.04, 0.4, 3.9, 36], "900 K": [0.037, 0.37, 3.7, 34]}}, "fermi_level_above_the_conduction_band_bottom_eV": {"300 K": [-0.06, 0.01, 0.09, 0.24], "600 K": [-0.21, -0.09, 0.04, 0.23], "900 K": [-0.39, -0.21, -0.03, 0.21]}, "conductivity_mass_in_electron_masses": {"300 K": [0.53, 0.55, 0.6, 0.65], "600 K": [0.61, 0.61, 0.63, 0.68], "900 K": [0.66, 0.66, 0.66, 0.71]}, "seebeck_mass_in_electron_masses": {"300 K": [0.77, 0.87, 1.7, 2.0], "600 K": [1.6, 1.6, 1.8, 1.8], "900 K": [1.8, 1.8, 1.8, 1.7]}, "highest_power_factor_over_relaxation_time_1e10_W_per_m_K2_s": {"300 K": 21, "600 K": 49, "900 K": 73}, "doping_at_that_power_factor_per_cm3": {"300 K": 3e+20, "600 K": 5e+20, "900 K": 7e+20}, "seebeck_coefficient_at_that_power_factor_microvolt_per_K": {"300 K": -118, "600 K": -151, "900 K": -165}, "gap_of_these_bands_eV": 2.28}, "ground_state": {"method": "r²SCAN", "program": "dft", "energy_above_hull_meV_per_atom": 30, "magnetic_order": "none"}, "notes_on_the_results": {"notes": ["The bands are r²SCAN's, corrected by a fit to HSE06's own levels at 35 k-points. Near the edges the fit misses a point that is left out of it by about 4 meV, on average.", "The bands have a gap of 2.28 eV, against a gap of 1.77 eV in r²SCAN with spin–orbit coupling.", "Within 0.3 eV of their bottom, the conduction bands have minima at Γ (one valley), at Γ (one valley, 0.08 eV higher), at the zone-boundary point k = (0.5, 0, 0.5) (one valley, 0.12 eV higher) and at Γ (one valley, 0.23 eV higher). Here k is in the reciprocal axes of the conventional cell. Valleys with a barrier of under 15 meV between them count as one. Where two bands cross, the interpolation can make the crossing look like a valley.", "The sums count the calculated bands' states within 1.2 eV of the band edges, with BoltzTraP2's limit on the Fermi function's argument (fd._FD_XMAX) set to 60. For the second set, our script finds the mean squared velocity at each energy in bins of 0.005 meV, on up to eight randomly shifted k-meshes.", "BoltzTraP2 interpolated the bands from 606 k-points that symmetry leaves distinct, and misses further points near the edges by about 1 meV. The crystal's lattice planes lie up to 9.6 Å apart, so each k-point near a band edge was put on a line of 12 across the zone, at right angles to those planes. As a check, the sums were repeated with lines of half as many, and with a Fourier series that is smoother from one line to the next, each time with other random shifts. That changes the given tables of Seebeck coefficients and conductivities by 2% or less, with a coefficient's size taken as at least 86 μV/K and at most 500."]}, "run_times": {"this_property": ["r²SCAN+SOC single point with band energies, 6 runs (20 atoms, 24 k-points): from 17 s (bands at 5 k-points) to 71 s (bands at 67 k-points) on 16 vCPUs (AMD EPYC), summing to 5.0 min.", "Gaussian-process model of a hybrid's correction to the bands, 3 runs: 1 to 2 s each on 4 vCPUs (AMD EPYC), summing to 5 s.", "HSE06+SOC single point with band energies, 4 runs (20 atoms, 8 k-points, light settings): from 71 s (bands at 6 k-points) to 1.9 min (bands at 9 k-points) on 32 vCPUs (AMD EPYC), summing to 5.9 min.", "r²SCAN+SOC single point with band energies, 6 runs (20 atoms, 24 k-points): from 76 s (bands at 67 k-points) to 5.8 min (bands at 68 k-points) on 16 vCPUs (Intel Xeon), summing to 13 min.", "BoltzTraP2, band interpolation and Boltzmann transport, 3 runs (20 atoms, 17 bands): from 15 s (510 irreducible k-points) to 17 s (606 irreducible k-points) on 4 vCPUs (AMD EPYC), summing to 47 s.", "BoltzTraP2, band interpolation and search for valleys (20 atoms, 17 bands, 207 irreducible k-points): 3 s on 4 vCPUs (AMD EPYC).", "Together these used 8.1 vCPU-hours."]}}